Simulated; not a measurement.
{"material": "amorphous SiO₂/largely crystalline HfO₂ with an oxide layer of 75% Tb and 25% Pr", "family": "dipole layers between amorphous silica and largely crystalline hafnia", "design": {"dopant": "Pr", "codopant": "Tb", "share": 75}, "added_cations_1e14_per_cm2": {"Pr": 1.81, "Tb": 5.44}, "method": "Learned potentials made this structure. NEP89 quenched the two films, and PET-MAD relaxed them, and then, with every mass set to 25 u, melted the middle of the stack at 5000 K, held it at 3200 K for 4.5 ps, cooled it to 1400 K in 9 ps and then to 100 K, and relaxed it. r²SCAN in our DFT code at 500 eV (PAW, Γ point, dipole correction) then relaxed it for up to 12 steps, towards 0.12 eV/Å. Atoms tagged 0 stayed where the potentials put them, and those tagged 2 moved as one body. The undoped stacks' and crystalline oxides' values were calculated beforehand in our DFT code, with the same PAW files. A threshold shift is the vacuum step of a blank, which is the same stack with a layer of HfO₂, less this stack's. The learned potential is poor for open 4f shells, so it melted La in place of Pr, and only the DFT relaxation tells the two apart. There Pr is trivalent, with its 4f electrons held in the core, so their levels are left out of the gap. The learned potential is poor for open 4f shells, so it melted Y in place of Tb, and only the DFT relaxation tells the two apart. There Tb is trivalent, with its 4f electrons held in the core, so their levels are left out of the gap.", "check_against_measurements": "This method missed its check: for six elements, differences between mean shifts were 0.32 V off, where 0.25 was allowed and predicting no change gives 0.44. That supports a large change's direction, and not its size. The other quantities are unchecked. No measured shift was compared for Pr. No measured shift was compared for Tb.", "limits": "There is no silicon channel, gate metal or fixed charge, and the layer was put at the interface by hand. The potentials have no explicit long-range electrostatics. PET-MAD's energies favour large dipoles more than r²SCAN's do, so it probably exaggerates differences between layers. The slab's free faces can set its gap. The melt's height is fixed by an assumed volume for each oxide, which the added thickness mostly repeats.", "note": "This is one small glass. Its step scatters from glass to glass by 0.6 to 1.2 V, depending on the layer, so only the mean of many is a prediction. A state's shares are as our DFT code divides it among the atoms, and another division would give other shares.", "caution": "Some of these results are doubtful; see the notes after them.", "zero_of_the_shifts": "The blank only adds HfO₂ to HfO₂, which should shift nothing, yet its vacuum step lies 0.26 ± 0.05 V from that of the stack with no layer, for an unknown cause. So the zero of these shifts is unsure by about that much, and those from the blank were mostly more negative than the measured ones.", "threshold_shift_of_all_cells_V": {"mean": -0.464, "standard_error": 0.074, "cells": 128, "mean_from_the_stack_with_no_layer": -0.199}, "r2SCAN": {"vacuum_step_hafnia_less_silica_eV": -0.927, "slab_gap_eV": 4.145, "highest_filled_state_shares": {"O": 0.95, "Si": 0.0, "Hf": 0.05, "Tb": 0.01, "Pr": 0.0}, "lowest_empty_state_shares": {"O": 0.38, "Si": 0.0, "Hf": 0.54, "Tb": 0.02, "Pr": 0.05}, "threshold_shift_V": -0.08, "largest_force_left_eV_per_angstrom": 0.069, "dopants": {"Pr": {"effective_coordination_number": 5.67, "oxygen_bond_angstrom": 2.46, "share_of_its_oxygens_on_Si": 0.38, "share_of_its_oxygens_on_Hf": 0.62}, "Tb": {"effective_coordination_number": 5.59, "oxygen_bond_angstrom": 2.302, "share_of_its_oxygens_on_Si": 0.63, "share_of_its_oxygens_on_Hf": 0.37}}, "Si_O_Si_bridges": 40, "oxygens_on_one_Si": 16, "O_O_bonds": 0}, "structure_from_the_learned_potentials": {"cell_angstrom": [10.5, 10.5, 29.0], "elements": "O Si O Si O O O O O O Si O Si O O O O Si O Si O O O Si O O Si O O O O Si Si Si O O Si O Si O O O O O O O Si Si Si O Si O Si Si O Si O O O O Si O Si Si O O O O O O Si O O Hf O O Hf Hf Hf Hf O Hf O O Hf O Hf Hf Hf Hf O Hf O O O Hf O O Hf Hf O O O O O O O O O O O Hf Hf O O O O O Hf O Hf Hf O Hf Hf O O O Hf O O O O O O O Hf O O O O O O O O O Tb O O Tb O O O Tb Pr O Tb O Pr O Tb O Tb O", "tags": "01110011101001001010010001100110000011100011000111010000011110111111101121121222211212222111122112211222212212121121222121121112222112111112121111111111111111111111", "positions_angstrom": [[3.092, 1.121, 7.418], [0.229, 8.181, 11.422], [5.327, 5.788, 9.702], [7.054, 0.043, 10.452], [2.183, 6.984, 5.626], [3.866, 6.94, 7.667], [1.566, 2.186, 9.482], [10.219, 7.977, 9.912], [5.78, 1.212, 16.262], [9.058, 6.115, 8.336], [2.67, 9.943, 10.812], [5.565, 9.463, 7.259], [1.804, 0.98, 8.383], [0.097, 5.455, 10.173], [3.583, 2.873, 5.604], [0.832, 9.074, 6.265], [9.721, 3.062, 10.152], [8.568, 6.41, 6.825], [2.09, 10.19, 9.31], [7.041, 9.083, 7.821], [3.903, 4.361, 7.901], [5.574, 8.173, 13.591], [1.005, 6.893, 7.938], [4.42, 4.039, 6.386], [9.868, 6.897, 5.936], [7.132, 9.93, 11.93], [6.07, 2.72, 11.277], [9.535, 0.22, 5.257], [8.294, 2.97, 7.886], [4.337, 3.15, 15.036], [4.0, 9.071, 10.892], [8.001, 0.454, 5.79], [0.483, 0.132, 5.992], [3.167, 1.306, 5.813], [6.786, 10.088, 5.052], [8.024, 4.979, 6.203], [4.447, 5.279, 11.004], [4.747, 3.694, 11.318], [0.442, 5.272, 11.74], [7.524, 7.674, 7.067], [7.779, 2.079, 5.611], [0.487, 0.898, 7.438], [6.947, 9.27, 9.426], [9.819, 4.952, 12.884], [7.997, 10.326, 7.319], [5.934, 3.531, 6.593], [3.774, 6.914, 6.023], [8.343, 2.606, 9.464], [4.338, 1.578, 15.587], [9.629, 8.678, 12.432], [7.532, 3.424, 6.535], [4.396, 6.012, 14.872], [3.947, 5.738, 8.774], [5.308, 9.598, 5.662], [4.627, 8.132, 5.311], [0.841, 7.464, 6.414], [4.285, 0.281, 5.245], [8.224, 1.022, 9.887], [5.782, 1.151, 10.744], [4.596, 6.045, 12.397], [0.658, 2.609, 10.762], [4.343, 5.45, 5.559], [10.386, 6.598, 9.078], [4.339, 7.115, 13.684], [7.094, 3.351, 10.181], [0.908, 6.792, 12.125], [8.333, 3.708, 14.721], [1.43, 9.215, 11.6], [1.326, 3.886, 11.653], [1.712, 0.873, 5.18], [8.933, 5.193, 14.252], [2.984, 1.493, 16.467], [3.756, 3.102, 21.942], [9.434, 7.67, 16.749], [9.224, 1.514, 16.409], [8.957, 8.349, 23.896], [1.357, 8.097, 18.476], [10.254, 3.098, 23.524], [2.342, 8.35, 22.423], [5.006, 3.098, 23.526], [6.477, 10.098, 22.134], [6.677, 8.566, 18.589], [5.633, 6.896, 19.113], [9.006, 6.597, 21.938], [9.184, 10.176, 19.759], [8.956, 1.351, 23.896], [10.253, 6.597, 23.524], [10.255, 10.097, 23.525], [7.59, 1.348, 22.42], [9.876, 3.508, 16.426], [10.445, 8.244, 20.062], [6.629, 5.135, 18.331], [8.257, 3.706, 17.944], [9.006, 10.097, 21.939], [3.708, 8.351, 23.9], [7.546, 0.321, 16.469], [7.656, 10.428, 18.466], [3.707, 4.855, 23.9], [2.341, 4.851, 22.424], [3.813, 6.238, 19.773], [7.424, 8.713, 16.634], [0.898, 4.848, 23.946], [3.707, 1.351, 23.899], [8.957, 4.85, 23.897], [1.228, 6.6, 22.135], [9.732, 5.511, 15.664], [9.007, 3.098, 21.938], [6.15, 8.347, 23.944], [10.27, 1.657, 19.522], [6.479, 3.098, 22.135], [10.262, 4.467, 19.981], [5.005, 10.097, 23.525], [1.332, 3.148, 19.659], [7.862, 8.471, 20.23], [6.149, 1.348, 23.947], [0.042, 6.54, 18.15], [1.228, 3.098, 22.137], [1.228, 10.1, 22.136], [7.592, 4.848, 22.421], [7.856, 1.348, 20.394], [2.34, 1.35, 22.425], [9.393, 6.456, 19.822], [2.086, 10.006, 18.344], [7.59, 8.349, 22.421], [3.432, 10.182, 19.783], [2.43, 4.78, 20.283], [0.47, 2.84, 14.892], [3.756, 10.099, 21.941], [5.004, 6.597, 23.524], [6.477, 6.598, 22.134], [3.757, 6.601, 21.94], [7.679, 4.883, 20.242], [4.056, 0.724, 14.232], [0.899, 8.348, 23.948], [2.84, 6.664, 18.116], [2.504, 1.496, 20.244], [8.722, 3.048, 19.823], [5.06, 9.692, 18.886], [7.628, 6.062, 13.881], [0.899, 1.348, 23.948], [4.684, 4.619, 18.778], [6.149, 4.847, 23.946], [2.762, 8.27, 20.216], [2.991, 0.732, 11.771], [0.932, 0.151, 14.561], [9.932, 9.426, 17.885], [0.966, 0.553, 16.729], [6.041, 4.854, 16.503], [3.035, 5.556, 10.141], [6.063, 4.413, 14.351], [6.705, 2.711, 12.761], [8.047, 6.728, 18.202], [1.029, 3.32, 17.675], [7.776, 8.423, 13.585], [3.566, 4.773, 16.683], [7.874, 10.478, 14.524], [1.004, 8.523, 14.208], [9.457, 7.964, 14.852], [9.037, 1.669, 13.564], [1.036, 8.261, 16.406], [4.887, 10.078, 12.561], [0.366, 1.587, 11.985], [2.062, 1.702, 13.561], [3.029, 8.005, 13.698]]}, "structure_after_r2SCAN": {"cell_angstrom": [10.5, 10.5, 29.0], "elements": "O Si O Si O O O O O O Si O Si O O O O Si O Si O O O Si O O Si O O O O Si Si Si O O Si O Si O O O O O O O Si Si Si O Si O Si Si O Si O O O O Si O Si Si O O O O O O Si O O Hf O O Hf Hf Hf Hf O Hf O O Hf O Hf Hf Hf Hf O Hf O O O Hf O O Hf Hf O O O O O O O O O O O Hf Hf O O O O O Hf O Hf Hf O Hf Hf O O O Hf O O O O O O O Hf O O O O O O O O O Tb O O Tb O O O Tb Pr O Tb O Pr O Tb O Tb O", "tags": "01110011101001001010010001100110000011100011000111010000011110111111101121121222211212222111122112211222212212121121222121121112222112111112121111111111111111111111", "positions_angstrom": [[3.092, 1.121, 7.418], [0.248, 8.241, 11.385], [5.358, 5.714, 9.661], [7.065, -0.057, 10.447], [2.183, 6.984, 5.626], [3.866, 6.94, 7.667], [1.634, 2.208, 9.446], [10.184, 7.975, 9.906], [5.98, 1.022, 16.089], [9.058, 6.115, 8.336], [2.783, 9.861, 10.725], [5.565, 9.463, 7.259], [1.804, 0.98, 8.383], [0.144, 5.434, 10.112], [3.583, 2.873, 5.604], [0.832, 9.074, 6.265], [9.763, 2.979, 10.138], [8.568, 6.41, 6.825], [2.099, 10.178, 9.283], [7.041, 9.083, 7.821], [3.903, 4.361, 7.901], [5.71, 7.847, 13.657], [1.005, 6.893, 7.938], [4.42, 4.039, 6.386], [9.868, 6.897, 5.936], [7.084, 9.757, 11.9], [6.047, 2.542, 11.184], [9.535, 0.22, 5.257], [8.294, 2.97, 7.886], [4.308, 2.766, 14.714], [4.082, 8.942, 10.74], [8.001, 0.454, 5.79], [0.483, 0.132, 5.992], [3.167, 1.306, 5.813], [6.786, 10.088, 5.052], [8.024, 4.979, 6.203], [4.506, 5.126, 10.946], [4.72, 3.518, 11.155], [0.482, 5.257, 11.675], [7.524, 7.674, 7.067], [7.779, 2.079, 5.611], [0.487, 0.898, 7.438], [6.996, 9.18, 9.414], [9.869, 4.842, 12.775], [7.997, 10.326, 7.319], [5.934, 3.531, 6.593], [3.774, 6.914, 6.023], [8.372, 2.524, 9.459], [4.477, 1.3, 15.526], [9.727, 8.906, 12.384], [7.532, 3.424, 6.535], [4.36, 5.692, 14.838], [3.947, 5.738, 8.774], [5.308, 9.598, 5.662], [4.627, 8.132, 5.311], [0.841, 7.464, 6.414], [4.285, 0.281, 5.245], [8.261, 0.934, 9.907], [5.786, 1.012, 10.594], [4.76, 5.763, 12.393], [0.729, 2.604, 10.734], [4.343, 5.45, 5.559], [10.381, 6.604, 9.067], [4.45, 6.819, 13.688], [7.12, 3.252, 10.18], [0.824, 6.805, 12.099], [8.498, 3.409, 14.539], [1.566, 9.121, 11.532], [1.398, 3.895, 11.581], [1.712, 0.873, 5.18], [8.982, 4.946, 14.136], [3.305, 1.48, 16.637], [3.958, 2.729, 21.722], [9.622, 7.329, 16.502], [9.388, 1.28, 16.232], [9.158, 7.975, 23.677], [1.545, 7.728, 18.24], [10.455, 2.724, 23.305], [2.544, 7.976, 22.204], [5.207, 2.724, 23.306], [6.678, 9.724, 21.914], [6.877, 8.198, 18.338], [5.779, 6.555, 18.834], [9.207, 6.224, 21.719], [9.401, 9.811, 19.538], [9.158, 0.977, 23.676], [10.455, 6.224, 23.304], [10.456, 9.723, 23.306], [7.792, 0.974, 22.201], [10.001, 3.295, 16.292], [10.639, 7.907, 19.844], [6.771, 4.781, 18.129], [8.413, 3.371, 17.749], [9.207, 9.723, 21.719], [3.909, 7.977, 23.68], [7.721, 0.077, 16.329], [7.85, 10.052, 18.279], [3.908, 4.481, 23.681], [2.542, 4.478, 22.205], [3.996, 5.894, 19.562], [7.642, 8.414, 16.392], [1.099, 4.475, 23.727], [3.908, 0.978, 23.679], [9.158, 4.476, 23.678], [1.43, 6.226, 21.916], [9.769, 5.252, 15.563], [9.209, 2.725, 21.718], [6.352, 7.974, 23.725], [10.455, 1.266, 19.25], [6.68, 2.724, 21.916], [10.427, 4.1, 19.793], [5.206, 9.724, 23.306], [1.508, 2.809, 19.518], [8.058, 8.05, 19.996], [6.351, 0.974, 23.728], [0.188, 6.184, 17.964], [1.429, 2.725, 21.918], [1.43, 9.726, 21.917], [7.793, 4.474, 22.201], [8.059, 0.988, 20.177], [2.542, 0.976, 22.205], [9.526, 6.147, 19.6], [2.333, 9.623, 18.07], [7.792, 7.975, 22.202], [3.633, 9.819, 19.547], [2.612, 4.414, 20.074], [0.688, 2.694, 14.801], [3.958, 9.726, 21.721], [5.206, 6.224, 23.305], [6.679, 6.224, 21.914], [3.958, 6.227, 21.721], [7.838, 4.516, 20.022], [4.021, 0.264, 14.37], [1.1, 7.975, 23.729], [2.973, 6.232, 17.925], [2.662, 1.112, 20.029], [8.898, 2.693, 19.616], [5.266, 9.337, 18.662], [7.655, 5.795, 13.839], [1.1, 0.974, 23.729], [4.878, 4.244, 18.681], [6.351, 4.473, 23.727], [2.965, 7.913, 19.985], [3.162, 0.585, 11.745], [1.065, 0.063, 14.55], [10.161, 9.124, 17.67], [1.172, 0.511, 16.757], [6.099, 4.359, 16.347], [3.074, 5.534, 10.161], [6.096, 4.121, 14.163], [6.616, 2.474, 12.679], [8.192, 6.378, 17.95], [1.176, 2.978, 17.519], [7.896, 8.209, 13.523], [3.673, 4.243, 16.614], [8.038, 10.211, 14.43], [1.2, 8.406, 14.096], [9.68, 7.594, 14.591], [9.402, 1.33, 13.592], [1.195, 7.806, 16.2], [4.895, 9.694, 12.599], [0.571, 1.534, 11.927], [2.316, 1.628, 13.504], [3.22, 7.814, 13.503]]}, "notes_on_the_results": {"known_limit": "Where our DFT code holds a lanthanide's 4f shell in the core, it uses pslibrary's PAW files with an added f projector. That projector was set by agreement with VASP, so a repeat in VASP isn't wholly independent. "}, "run_times": ["melt and quench of 2 cells with the learned potential PET-MAD, 64 runs (164 atoms): 2,642 to 5,636 s each on 4 vCPUs (AMD EPYC, Intel Xeon).", "r²SCAN relaxation in our DFT code, 128 runs (164 atoms): 145 to 1,518 s each on 16 vCPUs (AMD EPYC, Intel Xeon).", "HSE06 single point in our DFT code, 4 runs (164 atoms): 459 to 726 s each on 16 vCPUs (AMD EPYC)."]}